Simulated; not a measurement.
{"material": "amorphous As₂₉S₇₁", "nominal_atomic_percent": {"As": 29.0, "S": 71.0}, "how_its_cells_were_made": "A learned potential (a NEP) cooled 6 melts of about 100 atoms (starting temperature 1200 K) at 0.7 K/ps, under 0.3 GPa, and another, PET-MAD, annealed them. VASP, in r²SCAN+rVV10 without spin, then relaxed each glass's atoms and volume at 0 K. The melts were cooled under a load, which was chosen to bring six trial glasses near their measured densities. So fast a quench leaves more disorder than a real glass has, and the composition may really crystallise or unmix.", "cells": 6, "density": {"method": "The volume that VASP's r²SCAN+rVV10 gave after the learned potential's quench.", "known_error": "It was about 4% under the measured density in 32 chalcogenide glasses and films.", "g_per_cm3": 2.78}, "thermal_conductivity": {"method": "Calculated by the harmonic theory of Allen and Feldman, in r²SCAN+rVV10 without spin, by our plane-wave PAW DFT code. That relaxed each cell's atoms again at its volume, to 0.003 eV/Å, and found its force constants by perturbation theory, at 300 eV and Γ. They were interpolated to 4×4×4 wavevectors, with the long-ranged forces of the Born charges. Those forces are left out in cells 2 and 6, where the filled and empty levels at that k-point, which may be a defect's, lie within 0.5 eV, and the levels there are smeared by 0.05 eV. A mode's diffusivity sums its couplings to the others by the heat flux, and we gave that sum's delta function a Gaussian's standard deviation of 0.55 to 0.61 meV, which is four spacings of the lower half of the modes. The modes have Bose–Einstein statistics, and the structure is frozen at every temperature. Anharmonicity, the long free paths of sound waves, any electrons' heat and a film's interfaces are left out.", "known_error": "It usually reads low, and it failed its check on changes. For about 35 chalcogenide glasses and films at room temperature, it gave a median of about 0.75 of the measured value, and 0.6 to 1.15 for eight in ten. Most bulk selenides read about 0.7, as did Ge₂Sb₂Te₅, the best-measured film, while one laboratory's films and two Te-rich glasses mostly read high. It followed the changes among bulk Ge–Ga–Se glasses, but among like tellurides it did worse than assuming none. Other temperatures are unchecked, and many such glasses soften or crystallise below 600 K.", "numerical_tests": "In tests on about ten chalcogenide cells, another k-point moved the value at 300 K by up to 4%, and the recommended 500 eV by about 1% at most. Leaving out the Born charges' forces lowered it by 2 to 6%. VASP's force constants, with our own sum, gave 7% more in one cell. Twice the atoms moved GeSe₂'s by −1 ± 3%.", "cautions": ["Some of these results are doubtful; see the notes after them."], "at_300_k_w_per_m_k": 0.174, "its_standard_error_over_the_cells": 0.004, "by_cell_at_300_k_w_per_m_k": {"1": 0.167, "2": 0.167, "3": 0.165, "4": 0.173, "5": 0.182, "6": 0.19}, "thermal_diffusivity_at_300_k_mm2_per_s": 0.125, "by_temperature_w_per_m_k": {"100 K": 0.149, "150 K": 0.162, "200 K": 0.169, "250 K": 0.172, "300 K": 0.174, "400 K": 0.176, "500 K": 0.177, "600 K": 0.178}, "notes_on_the_results": {"cautions": ["In cells 4, 5 and 6, some interpolated modes away from Γ are imaginary, and are left out."]}}, "minimum_thermal_conductivity": {"method": "Cahill and Pohl's formula, for comparison, with the speeds of sound from Voigt's averages of VASP's r²SCAN+rVV10 elastic constants. For those a learned potential proposed how the ions follow a strain.", "known_error": "It reads high. For about 35 chalcogenides, the value at 300 K was a median 1.3 times the measured one, and 1.1 to 2.1 for eight in ten. Such cells' Young's moduli average about 14% under the measured ones, so the speeds are probably a little low.", "longitudinal_and_transverse_speeds_km_per_s": [2.46, 1.28], "at_300_k_w_per_m_k": 0.31, "at_high_temperature_w_per_m_k": 0.31}, "thermodynamics": {"method": "Our harmonic sums over the same r²SCAN+rVV10 modes of our DFT code, at constant volume.", "known_error": "They weren't checked against measurements. They leave out anharmonicity, expansion, the glass transition and the configurational entropy.", "heat_capacity_j_per_g_k": {"100 K": 0.306, "150 K": 0.393, "200 K": 0.446, "250 K": 0.48, "300 K": 0.501, "400 K": 0.525, "500 K": 0.537, "600 K": 0.543}, "vibrational_entropy_at_300_k_j_per_k_and_mole_of_atoms": 33.6, "zero_point_energy_mev_per_atom": 39.1}, "vibrations": {"method": "Our sums over the same harmonic r²SCAN+rVV10 modes and Allen–Feldman diffusivities of our DFT code, with the cells pooled. A participation ratio is 1 where all atoms share a mode's energy equally.", "known_error": "They weren't checked against measurements. In four cells of various glasses, VASP's wavenumbers agreed within about 5 cm⁻¹ (root mean square). So small a cell describes the lowest band poorly, and overstates a localised mode's participation ratio.", "columns": ["per cent of the modes", "their mean diffusivity in mm²/s", "per cent of the conductivity at 300 K", "their mean participation ratio at Γ", "per cent of the infrared intensity at Γ, by the Born charges of cells 1, 3, 4 and 5"], "by_wavenumber_per_cm": {"0 to 50": [11.7, 0.376, 39.3, 0.45, 0.9], "50 to 100": [17.7, 0.2, 31.2, 0.44, 2.5], "100 to 150": [14.2, 0.119, 14.6, 0.37, 4.0], "150 to 200": [11.5, 0.062, 6.1, 0.23, 6.0], "200 to 250": [6.5, 0.021, 1.1, 0.11, 4.2], "250 to 300": [4.9, 0.031, 1.2, 0.09, 24.6], "300 to 350": [12.5, 0.046, 4.2, 0.17, 38.7], "350 to 400": [11.9, 0.026, 2.1, 0.12, 12.5], "400 to 450": [2.8, 0.002, 0.0, 0.04, 2.3], "450 to 500": [4.7, 0.003, 0.1, 0.03, 2.9], "500 to 550": [1.4, 0.001, 0.0, 0.02, 0.3], "550 to 600": [0.2, 0.002, 0.0, 0.02, 1.1]}}, "dielectric_response": {"method": "Perturbation theory in r²SCAN+rVV10 by our DFT code, on one shifted k-point, with the ions' part from the harmonic modes at Γ. One soft mode can dominate that part in a cell, so these are medians over cells 1, 3, 4 and 5.", "known_error": "These weren't checked against measurements, and defect levels in a quenched cell's gap can inflate them. In 99 chalcogenide cells the electronic constant was a median 6% above that of a method in VASP, and the static one 9%. In cell 3, the program warned that the k-points may be too few for this response.", "electronic_dielectric_constant": 5.81, "static_dielectric_constant": 8.47, "mean_born_charges_e": {"As": 1.85, "S": -0.75}}, "run_times": ["r²SCAN+rVV10 relaxation, perturbation theory with a field and Allen–Feldman sums in our DFT code, 4 runs (97 to 103 atoms): 509 to 609 s each on 16 vCPUs (AMD EPYC).", "r²SCAN+rVV10 relaxation, perturbation theory and Allen–Feldman sums in our DFT code, 2 runs (103 atoms): 535 to 649 s each on 16 vCPUs (AMD EPYC)."]}